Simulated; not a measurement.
{"material": "amorphous Zr₀.₆Pr₀.₄O₁.₈ on monolayer WSe₂", "family": "amorphous insulators on monolayer channels", "design": {"channel": "WSe2", "host": "Zr", "guest": "Pr", "share": 0.4, "nitrogen": 0}, "what": "one periodic stack of amorphous Zr₀.₆Pr₀.₄O₁.₈ and monolayer WSe₂, with two interfaces", "formula": "Pr16W12Zr24H8O76Se24", "method": "A stack is periodic, with one perfect trigonal prismatic sheet of 12 formula units between the two faces of a film of the insulator. The film was melted and quenched alone by the learned potential PET-MAD, with every mass set to 25 u, and four hydrogens on each face, which extra anions balance (two H₂O in an oxide). Restraints kept it within 21 Å, the anions apart, and each hydrogen on an anion near its face. That potential, with D3's dispersion, laid the sheet on the film and set the stack's height. Then r²SCAN+rVV10 relaxed its atoms for up to about eight steps at Γ, and r²SCAN at one other k-point lined up the sheet and the film's middle by the potentials at their atoms. The insulator's edges are medians over 6 cells of the glass alone, which PET-MAD quenched and r²SCAN relaxed. They are from PBE0 with 1/ε∞ of exact exchange, in one snapshot of PET-MAD's zero-point and 300 K vibrations. The sheet is cut from the 2H crystal, as r²SCAN+rVV10 relaxes that. Its edges are the free sheet's in HSE06, each moved as spin–orbit coupling moves r²SCAN's. The code is our DFT code, but for the crystal, the spin–orbit shifts and the glass's ε∞, which are VASP's.", "check_against_measurements": {"summary": "This method failed its check, against 20 barriers for holes by photoemission on MoS₂ and WS₂ of one or more layers. A change of insulator was 1.31 eV off (root mean square), where 0.5 was allowed and predicting no change gives 1.28. The values were 1.0 eV off, and the worst, one each of TiO₂ and ZnO, 2.5 eV. Three changes of channel on silica were 0.95 eV off, against 0.57. Six conduction edges by internal photoemission were from 0.4 eV too low to 1.4 eV too high. These figures are from before hydrogen was tethered to the anions in the melt. The channel's gap, which the barrier for electrons subtracts, is unchecked, as are the density, the permittivity and the bonds.", "properties": {}}, "known_limit": "Where our DFT code holds a lanthanide's 4f shell in the core, it uses pslibrary's PAW files with an added f projector. That projector was set by agreement with VASP, so a repeat in VASP isn't wholly independent.", "caveats": ["The barriers rest on the dipoles of the film's faces, which the potential and the assumed amount of hydrogen set, and the standard errors leave that out. The potential feels no long-range field, and nothing keeps a film unpolarised. So a stack's barriers are for the film's middle, between faces whose own can differ by 2 eV. An insulator that is grown on a sheet may meet it quite differently, and its screening of the sheet's gap isn't included.", "A stack has a gap if r²SCAN gives it over 0.3 eV at its one k-point. The others are averaged in, and the mean is unsound if they are the majority.", "The learned potential treated Pr as La. DFT has Pr with its 4f shell in the core, so the edges leave out any 4f levels.", "By our own rule, a cell is partly crystallised if its cations' strongest Bragg peak is over half a perfect crystal's. Glassy ones have 0.15 to 0.4 of it, and some lie between.", "The hybrid's gaps of these glasses can miss those of real films by about 2 eV either way. Silica's is 9.9 eV against a measured 8.9 (Afanas'ev and Stesmans, 2000).", "The quick quench leaves defects in some films, such as molecules of water, or silicon with under four anions."], "this_stack": {"electron_barrier_ev": 2.79, "hole_barrier_ev": 1.064, "r2scan_gap_at_one_k_point_ev": 1.84}, "mean_of_all_stacks": {"electron_barrier_ev": 2.228, "hole_barrier_ev": 1.626, "percent_with_a_gap": 100.0}, "partly_crystallised": false, "strongest_bragg_peak_of_the_cations": 0.278, "closest_pair_across_without_hydrogen": {"atoms": "Se–O", "angstrom": 2.76}, "hydrogens_on_no_anion": 0, "oxygens_with_two_or_more_hydrogens": 1, "quench_ps": 15.0, "structure_from_learned_potential": {"lattice_angstrom": [[11.424, 0.0, 0.0], [-5.712, 9.894, 0.0], [0.0, 0.0, 25.024]], "sites_fractional": [["W", 0.1614, 0.695, 0.0631], ["Se", 0.8296, 0.3629, 0.9958], ["Se", 0.8263, 0.3617, 0.1288], ["W", 0.331, 0.0297, 0.0627], ["Se", 0.9934, 0.694, 0.9975], ["Se", 0.9933, 0.6939, 0.1293], ["W", 0.1606, 0.1995, 0.0644], ["Se", 0.8289, 0.8639, 0.9957], ["Se", 0.8262, 0.8615, 0.1295], ["W", 0.3285, 0.5312, 0.0627], ["Se", 0.9945, 0.1965, 0.9974], ["Se", 0.9927, 0.1958, 0.1305], ["W", 0.495, 0.8628, 0.0622], ["Se", 0.161, 0.5283, 0.9967], ["Se", 0.1617, 0.5297, 0.1297], ["W", 0.4975, 0.3643, 0.0613], ["Se", 0.1609, 0.033, 0.0001], ["Se", 0.1612, 0.0282, 0.1283], ["W", 0.6619, 0.6964, 0.0618], ["Se", 0.3273, 0.3628, 0.9969], ["Se", 0.3319, 0.3661, 0.1282], ["W", 0.8275, 0.0289, 0.0629], ["Se", 0.4945, 0.6961, 0.9955], ["Se", 0.496, 0.6972, 0.1287], ["W", 0.6618, 0.1956, 0.0615], ["Se", 0.3274, 0.862, 0.9964], ["Se", 0.3287, 0.8625, 0.1291], ["W", 0.8261, 0.5278, 0.0624], ["Se", 0.4939, 0.195, 0.9949], ["Se", 0.4974, 0.1977, 0.1279], ["W", 0.991, 0.86, 0.0632], ["Se", 0.6633, 0.5313, 0.9941], ["Se", 0.6609, 0.5296, 0.1288], ["W", 0.9946, 0.3626, 0.0633], ["Se", 0.662, 0.0286, 0.9954], ["Se", 0.6607, 0.0296, 0.1288], ["O", 0.1309, 0.9707, 0.5229], ["O", 0.2945, 0.4944, 0.8175], ["O", 0.0362, 0.6353, 0.7877], ["Pr", 0.4107, 0.2554, 0.6264], ["Zr", 0.0187, 0.7505, 0.8552], ["Pr", 0.1098, 0.2839, 0.3832], ["Zr", 0.0131, 0.5696, 0.3487], ["O", 0.5409, 0.7114, 0.3991], ["O", 0.9189, 0.0091, 0.6553], ["Pr", 0.0619, 0.9868, 0.7286], ["O", 0.6873, 0.2488, 0.7851], ["O", 0.3721, 0.2448, 0.5344], ["O", 0.4665, 0.5519, 0.7212], ["Zr", 0.2673, 0.1021, 0.4697], ["O", 0.3703, 0.6968, 0.6377], ["Zr", 0.4301, 0.9077, 0.662], ["O", 0.8631, 0.4548, 0.7194], ["O", 0.1189, 0.5052, 0.6448], ["O", 0.7781, 0.5625, 0.513], ["O", 0.1534, 0.1175, 0.3366], ["Pr", 0.9788, 0.2481, 0.6483], ["O", 0.1957, 0.9537, 0.411], ["Zr", 0.7986, 0.9055, 0.8176], ["Zr", 0.2956, 0.5143, 0.6746], ["O", 0.6784, 0.9794, 0.8313], ["O", 0.127, 0.1698, 0.4639], ["O", 0.3996, 0.7798, 0.3135], ["Pr", 0.9378, 0.0194, 0.5216], ["O", 0.1432, 0.667, 0.8854], ["O", 0.0644, 0.3687, 0.4607], ["Zr", 0.8594, 0.2959, 0.4718], ["O", 0.5696, 0.3343, 0.6998], ["O", 0.9714, 0.0796, 0.8008], ["Pr", 0.3878, 0.2677, 0.3305], ["O", 0.4407, 0.0718, 0.847], ["O", 0.0135, 0.6368, 0.6118], ["Zr", 0.4873, 0.6864, 0.4774], ["O", 0.7808, 0.8387, 0.7446], ["O", 0.811, 0.3151, 0.63], ["Zr", 0.8518, 0.4279, 0.7984], ["Pr", 0.9785, 0.7443, 0.4765], ["Zr", 0.8333, 0.4578, 0.5755], ["O", 0.252, 0.2005, 0.7905], ["O", 0.9253, 0.8935, 0.4272], ["Pr", 0.245, 0.3639, 0.5253], ["Zr", 0.0376, 0.9255, 0.3607], ["Zr", 0.1828, 0.5914, 0.8161], ["O", 0.9744, 0.5497, 0.4261], ["O", 0.1517, 0.7222, 0.5126], ["O", 0.2207, 0.0757, 0.6616], ["O", 0.8961, 0.8043, 0.5592], ["O", 0.3318, 0.8804, 0.5881], ["Pr", 0.56, 0.0366, 0.5383], ["O", 0.6067, 0.6906, 0.8308], ["Zr", 0.6966, 0.6638, 0.5609], ["Zr", 0.7223, 0.9126, 0.674], ["O", 0.0144, 0.3936, 0.8147], ["Pr", 0.2246, 0.0793, 0.8747], ["O", 0.1564, 0.2475, 0.8822], ["O", 0.6884, 0.5007, 0.7892], ["O", 0.2423, 0.7045, 0.4005], ["O", 0.9747, 0.4592, 0.5275], ["O", 0.3831, 0.2795, 0.421], ["Zr", 0.3496, 0.6073, 0.3587], ["Zr", 0.1549, 0.5772, 0.464], ["O", 0.3309, 0.1976, 0.2318], ["O", 0.4961, 0.3984, 0.8695], ["O", 0.6268, 0.022, 0.36], ["O", 0.2232, 0.8107, 0.6806], ["Zr", 0.6881, 0.5752, 0.8592], ["O", 0.2921, 0.6013, 0.5291], ["O", 0.6834, 0.7336, 0.6365], ["O", 0.495, 0.8683, 0.4704], ["Pr", 0.574, 0.3646, 0.4766], ["O", 0.527, 0.1181, 0.6333], ["O", 0.8461, 0.5394, 0.8674], ["Zr", 0.1312, 0.2854, 0.7985], ["Pr", 0.105, 0.8832, 0.6081], ["O", 0.2336, 0.6097, 0.7383], ["O", 0.8746, 0.2094, 0.3923], ["O", 0.3088, 0.396, 0.6202], ["Pr", 0.485, 0.2728, 0.7815], ["Pr", 0.7228, 0.596, 0.6967], ["O", 0.121, 0.8788, 0.9105], ["O", 0.1102, 0.912, 0.8081], ["O", 0.1343, 0.4897, 0.3414], ["O", 0.6026, 0.9351, 0.6208], ["O", 0.3087, 0.5269, 0.4362], ["O", 0.7173, 0.309, 0.4247], ["O", 0.5337, 0.8442, 0.7317], ["O", 0.4792, 0.0479, 0.7315], ["Zr", 0.4626, 0.6647, 0.7797], ["Zr", 0.7167, 0.2325, 0.3546], ["Zr", 0.5191, 0.9673, 0.7951], ["O", 0.9644, 0.7485, 0.698], ["Pr", 0.4039, 0.9391, 0.3946], ["Pr", 0.7348, 0.9431, 0.4081], ["O", 0.8487, 0.7775, 0.8612], ["O", 0.0229, 0.7509, 0.3349], ["O", 0.7833, 0.1012, 0.493], ["Zr", 0.2137, 0.6703, 0.5854], ["O", 0.4431, 0.0892, 0.4712], ["O", 0.3814, 0.7772, 0.8193], ["O", 0.8467, 0.4143, 0.3191], ["O", 0.7654, 0.111, 0.7014], ["O", 0.8645, 0.9341, 0.3296], ["O", 0.3435, 0.444, 0.3303], ["O", 0.69, 0.5038, 0.6105], ["O", 0.0421, 0.2146, 0.5675], ["O", 0.6855, 0.8, 0.5053], ["O", 0.1456, 0.3251, 0.7202], ["Zr", 0.6772, 0.2254, 0.6905], ["O", 0.7051, 0.2895, 0.5292], ["O", 0.5137, 0.5391, 0.5181], ["Zr", 0.0617, 0.6331, 0.6981], ["O", 0.5225, 0.1777, 0.3403], ["H", 0.2684, 0.1106, 0.2164], ["H", 0.861, 0.9622, 0.2939], ["H", 0.4807, 0.8329, 0.2933], ["H", 0.3329, 0.2621, 0.2059], ["H", 0.2062, 0.7301, 0.9111], ["H", 0.4955, 0.1021, 0.879], ["H", 0.1094, 0.2592, 0.912], ["H", 0.4183, 0.408, 0.8775]]}, "structure_after_r2scan": {"lattice_angstrom": [[11.424, 0.0, 0.0], [-5.712, 9.894, 0.0], [0.0, 0.0, 25.024]], "sites_fractional": [["W", 0.13, 0.7153, 0.0629], ["Se", 0.7985, 0.3826, 0.9956], ["Se", 0.7959, 0.3809, 0.1299], ["W", 0.2979, 0.0485, 0.0623], ["Se", 0.9621, 0.7125, 0.9963], ["Se", 0.963, 0.7147, 0.1297], ["W", 0.1311, 0.2177, 0.0635], ["Se", 0.7976, 0.8825, 0.995], ["Se", 0.7969, 0.8817, 0.1292], ["W", 0.2984, 0.5506, 0.0634], ["Se", 0.9644, 0.2171, 0.9964], ["Se", 0.963, 0.2152, 0.1299], ["W", 0.4645, 0.8822, 0.0629], ["Se", 0.1305, 0.5478, 0.9969], ["Se", 0.1305, 0.5495, 0.1302], ["W", 0.4644, 0.3819, 0.0619], ["Se", 0.1298, 0.0511, 0.9973], ["Se", 0.1297, 0.0472, 0.1287], ["W", 0.6308, 0.7164, 0.0622], ["Se", 0.2979, 0.3845, 0.9963], ["Se", 0.2995, 0.3841, 0.1292], ["W", 0.7975, 0.0485, 0.0624], ["Se", 0.4634, 0.7157, 0.9956], ["Se", 0.4657, 0.717, 0.1299], ["W", 0.6313, 0.2154, 0.0619], ["Se", 0.2978, 0.881, 0.9962], ["Se", 0.2975, 0.8825, 0.1295], ["W", 0.797, 0.5476, 0.063], ["Se", 0.4636, 0.2146, 0.9948], ["Se", 0.4656, 0.2153, 0.1284], ["W", 0.9623, 0.8801, 0.0622], ["Se", 0.6321, 0.5497, 0.9953], ["Se", 0.6298, 0.5486, 0.1289], ["W", 0.9634, 0.3824, 0.0634], ["Se", 0.6308, 0.048, 0.9954], ["Se", 0.6314, 0.0495, 0.1292], ["O", 0.1416, 0.9609, 0.5226], ["O", 0.2988, 0.4882, 0.8188], ["O", 0.0406, 0.6273, 0.7874], ["Pr", 0.4125, 0.2403, 0.6263], ["Zr", 0.0231, 0.7463, 0.8549], ["Pr", 0.1249, 0.2789, 0.3845], ["Zr", 0.0294, 0.5653, 0.3492], ["O", 0.5555, 0.7054, 0.4007], ["O", 0.9245, 0.0022, 0.6543], ["Pr", 0.0619, 0.9752, 0.7264], ["O", 0.6923, 0.2417, 0.7851], ["O", 0.3837, 0.2352, 0.5346], ["O", 0.4748, 0.5453, 0.7226], ["Zr", 0.2792, 0.0925, 0.4704], ["O", 0.3808, 0.6893, 0.6381], ["Zr", 0.4393, 0.9032, 0.6607], ["O", 0.8693, 0.4477, 0.7187], ["O", 0.1294, 0.4963, 0.6449], ["O", 0.788, 0.5523, 0.5114], ["O", 0.1629, 0.1087, 0.3355], ["Pr", 0.9868, 0.2414, 0.6482], ["O", 0.2084, 0.9476, 0.4099], ["Zr", 0.8038, 0.9007, 0.8154], ["Zr", 0.3066, 0.5064, 0.6738], ["O", 0.6849, 0.9754, 0.8306], ["O", 0.1405, 0.1621, 0.4644], ["O", 0.4252, 0.7773, 0.316], ["Pr", 0.9532, 0.0113, 0.5231], ["O", 0.154, 0.6709, 0.8849], ["O", 0.0782, 0.361, 0.4627], ["Zr", 0.8725, 0.286, 0.4721], ["O", 0.5765, 0.3296, 0.6967], ["O", 0.9783, 0.0729, 0.7978], ["Pr", 0.3956, 0.2546, 0.331], ["O", 0.4447, 0.0735, 0.8456], ["O", 0.023, 0.6259, 0.6123], ["Zr", 0.4989, 0.6771, 0.4781], ["O", 0.7873, 0.8297, 0.7431], ["O", 0.8235, 0.3086, 0.6296], ["Zr", 0.857, 0.4217, 0.7976], ["Pr", 0.9894, 0.735, 0.4771], ["Zr", 0.8449, 0.4501, 0.5747], ["O", 0.2605, 0.1958, 0.7888], ["O", 0.937, 0.8868, 0.4302], ["Pr", 0.2571, 0.3554, 0.5251], ["Zr", 0.0445, 0.9183, 0.3625], ["Zr", 0.1879, 0.5853, 0.8158], ["O", 0.9877, 0.544, 0.4264], ["O", 0.1647, 0.7141, 0.5134], ["O", 0.2236, 0.0617, 0.6608], ["O", 0.9088, 0.7939, 0.559], ["O", 0.3395, 0.8728, 0.588], ["Pr", 0.575, 0.0313, 0.5382], ["O", 0.6107, 0.6861, 0.8299], ["Zr", 0.708, 0.6546, 0.5599], ["Zr", 0.7286, 0.9032, 0.6724], ["O", 0.0192, 0.3868, 0.815], ["Pr", 0.2308, 0.0728, 0.8703], ["O", 0.1602, 0.235, 0.882], ["O", 0.695, 0.4938, 0.7868], ["O", 0.2518, 0.6949, 0.4], ["O", 0.986, 0.453, 0.5266], ["O", 0.3954, 0.2692, 0.421], ["Zr", 0.3636, 0.6, 0.3593], ["Zr", 0.166, 0.5688, 0.4645], ["O", 0.3125, 0.2148, 0.2328], ["O", 0.502, 0.3904, 0.8684], ["O", 0.6367, 0.0165, 0.363], ["O", 0.2329, 0.799, 0.6799], ["Zr", 0.6914, 0.5696, 0.8557], ["O", 0.3034, 0.5904, 0.53], ["O", 0.6902, 0.7249, 0.6349], ["O", 0.5067, 0.8597, 0.471], ["Pr", 0.5842, 0.3504, 0.478], ["O", 0.538, 0.1122, 0.6309], ["O", 0.8512, 0.536, 0.8671], ["Zr", 0.1364, 0.2783, 0.7968], ["Pr", 0.1162, 0.8695, 0.6073], ["O", 0.2422, 0.6017, 0.7388], ["O", 0.8902, 0.2026, 0.3942], ["O", 0.3205, 0.3874, 0.6209], ["Pr", 0.493, 0.2682, 0.7788], ["Pr", 0.7291, 0.5877, 0.6952], ["O", 0.1144, 0.875, 0.9126], ["O", 0.1191, 0.9048, 0.8073], ["O", 0.1493, 0.482, 0.3415], ["O", 0.6097, 0.9262, 0.6193], ["O", 0.3202, 0.518, 0.4367], ["O", 0.7306, 0.3018, 0.4251], ["O", 0.54, 0.8396, 0.7316], ["O", 0.4858, 0.0448, 0.7299], ["Zr", 0.4655, 0.6601, 0.7791], ["Zr", 0.732, 0.2265, 0.3549], ["Zr", 0.5264, 0.9642, 0.7935], ["O", 0.9739, 0.7435, 0.6961], ["Pr", 0.4159, 0.9287, 0.3971], ["Pr", 0.7441, 0.9352, 0.4126], ["O", 0.8533, 0.7725, 0.8584], ["O", 0.0304, 0.7444, 0.3365], ["O", 0.7954, 0.0896, 0.4939], ["Zr", 0.2243, 0.6607, 0.5853], ["O", 0.4563, 0.0825, 0.4715], ["O", 0.387, 0.7749, 0.8193], ["O", 0.8668, 0.4074, 0.3196], ["O", 0.7694, 0.1028, 0.7005], ["O", 0.8769, 0.9406, 0.3332], ["O", 0.3598, 0.438, 0.3311], ["O", 0.7041, 0.4974, 0.6096], ["O", 0.054, 0.2101, 0.5682], ["O", 0.6979, 0.793, 0.5056], ["O", 0.1503, 0.3173, 0.7195], ["Zr", 0.6867, 0.2211, 0.6889], ["O", 0.7173, 0.2784, 0.5296], ["O", 0.5249, 0.529, 0.5177], ["Zr", 0.0699, 0.625, 0.6975], ["O", 0.5456, 0.1815, 0.3345], ["H", 0.2193, 0.1418, 0.2338], ["H", 0.8882, 0.9995, 0.3036], ["H", 0.5182, 0.8401, 0.3063], ["H", 0.3108, 0.286, 0.2124], ["H", 0.2267, 0.7445, 0.904], ["H", 0.5114, 0.1162, 0.8736], ["H", 0.1051, 0.2448, 0.9087], ["H", 0.4231, 0.4011, 0.872]]}, "definitions": "The barrier for holes is the channel's valence edge less the insulator's, and that for electrons is the insulator's conduction edge less the channel's. By our own rule, the glass's valence edge passes over one filled level for every 20 anions, which in oxides usually puts it 0.2 to 0.7 eV under the highest, and with nitrogen can put it further. Its conduction edge passes over up to as many empty levels that are spread over fewer than ten atoms.", "run_times": ["r²SCAN and HSE06 on the channel in our DFT code, 2 runs (3 to 12 atoms): 24 to 45 s each on 16 vCPUs (AMD EPYC, Intel Xeon).", "melt, quench and vibrations of the glass with PET-MAD, 6 runs (98 atoms): 1,494 to 2,670 s each on 4 vCPUs (AMD EPYC).", "r²SCAN relaxation of the glass in our DFT code, 6 runs (98 atoms): 124 to 771 s each on 16 vCPUs (AMD EPYC, Intel Xeon).", "levels of the glass in our DFT code, once with HSE06 and twice with dielectric-dependent PBE0, 6 runs (98 atoms): 216 to 422 s each on 16 vCPUs (AMD EPYC, Intel Xeon).", "melt and quench of the film with PET-MAD, 16 runs (124 atoms): 1,286 to 2,872 s each on 4 vCPUs (AMD EPYC, Intel Xeon).", "relaxation of the sheet on the film with PET-MAD and D3, 16 runs (160 atoms): 384 to 839 s each on 4 vCPUs (AMD EPYC).", "r²SCAN+rVV10 relaxation of the stack in our DFT code, 16 runs (160 atoms): 88 to 340 s each on 16 vCPUs (AMD EPYC, Intel Xeon)."]}